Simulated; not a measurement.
{"formula": "Sr2Pd3O8", "space_group": "R-3m", "property": "band gap under pressure", "method": {"name": "r²SCAN, from cells of slightly less and more volume with the shape and atoms relaxed, at 0 K", "program": "dft", "known_error": "In our tests of r²SCAN on nine mostly stiff crystals without moments, the gap's dE/d ln V was on average 1.0 eV from the measured one and its dE/dP 7 meV per GPa, though a soft crystal's error per GPa can be many times that."}, "caution": "Some of these results are doubtful; see the notes after them.", "values": {"gap_slope_with_pressure_meV_per_GPa": -3.8, "gap_slope_with_log_volume_eV": 0.45, "least_direct_gap_slope_with_log_volume_eV": -0.07, "hydrostatic_bulk_modulus_GPa": 119}, "structure": {"cell": {"a": 6.221, "c": 16.266}, "sites": [["Sr", "6c", 0, 0, 0.3543], ["Pd", "9d", 0.5, 0, 0.5], ["O", "6c", 0, 0, 0.1065], ["O", "18h", 0.1481, 0.8519, 0.2323]], "relaxed_in": "r²SCAN", "starting_structure": "a calculated one, made by putting other elements into a structure from the Materials Project or the Crystallography Open Database and relaxing it with the learned potential PET-OMat"}, "ground_state": {"method": "r²SCAN", "program": "dft", "energy_above_hull_meV_per_atom": 20, "band_gap_eV": 0.81, "magnetic_order": "none"}, "notes_on_the_results": {"notes": ["With 2% less and more volume (steps of 0.02 in ln V), and the shape and atoms relaxed, the pressure changes by +2.49 and −2.29 GPa, which is a bulk modulus of 119 GPa. Each 1% of volume changes a by 0.27% and c by 0.46%.", "The r²SCAN gap changes by −10 meV when squeezed and by +8 meV when stretched, so dE/d ln V is 0.45 eV and dE/dP is −3.8 meV per GPa.", "The least direct gap changes by 0 meV when squeezed and by −2 meV when stretched, so its dE/d ln V is −0.07 eV and its dE/dP is 0.5 meV per GPa. The two sides differ, so that slope is rough.", "A slope of under 1 eV in the volume is within the method's error, so even its sign is unsure.", "The remaining notes are on the crystal's structure and ground state.", "The crystal lies 20 meV per atom above another structure of this formula, one from Alexandria in space group C2/m.", "In our tests on compounds of Rh, Ir, Pd, Pt or Au with oxygen or a halogen, so narrow a gap in r²SCAN was typically 45 to 65% narrower than HSE06's, which may itself be too wide."]}, "run_times": {"this_property": ["r²SCAN relaxation in a fixed cell, 5 runs (13 atoms, 6×6×6 k-mesh): from 7 s (2 steps) to 14 s (4 steps) on 16 vCPUs (AMD EPYC), summing to 51 s.", "r²SCAN single point with band energies, 3 runs (13 atoms, 5×5×5 k-mesh): from 10 s (bands at 31 k-points) to 12 s (bands at 38 k-points) on 4 vCPUs (AMD EPYC), summing to 33 s.", "Together these used 16 vCPU-minutes."]}}